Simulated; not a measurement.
{"formula": "RbCr2F7", "space_group": "P2/m", "property": "band gap", "method": {"name": "HSE06, without phonons or spin–orbit coupling", "program": "dft", "known_error": "In our tests on 44 magnetic insulators of 3d metals, HSE06 missed the measured gap, mostly an edge of absorption, by 0.7 eV on average, and was usually too wide."}, "notes": ["Whether the gap is direct is judged in the zone of the magnetic cell, which is twice as large as the crystal's primitive cell and folds its bands.", "Excitations within a partly filled d shell can absorb light far below this gap.", "The remaining notes are on the crystal's structure and ground state.", "r²SCAN+U can choose the wrong magnetic order, or give one to a crystal that really has none."], "structure": {"cell": {"a": 6.175, "b": 3.839, "c": 6.674, "beta": 103.08}, "sites": [["Rb", "1a", 0, 0, 0], ["Cr", "2n", 0.3132, 0.5, 0.6101], ["F", "1f", 0, 0.5, 0.5], ["F", "2m", 0.3099, 0, 0.6023], ["F", "2n", 0.2648, 0.5, 0.8705], ["F", "2n", 0.3652, 0.5, 0.3278]], "relaxed_in": "r²SCAN+U (U = 1 eV on Cr)", "starting_structure": "a calculated one from the Alexandria database"}, "values": {"band_gap_eV": 5.15, "gap_type": "indirect, but nearly direct", "least_direct_gap_eV": 5.17, "sizes_of_the_largest_moments_within_atomic_spheres_μB": {"Cr": 2.35}}, "ground_state": {"method": "r²SCAN+U", "program": "dft", "energy_above_hull_meV_per_atom": 46, "band_gap_eV": 3.35, "magnetic_order": "antiferromagnetic"}, "run_times": {"this_property": ["HSE06 single point with band energies (20 atoms, 3×3×3 k-mesh, bands at 7 k-points, spin-polarised): 31 s on 16 vCPUs (AMD EPYC)."]}}